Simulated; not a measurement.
{"formula": "Y2Hf4Al3C3", "space_group": "C2/c", "property": "Bader charges", "method": {"name": "r²SCAN, with Bader's analysis of the density", "program": "our DFT code", "known_error": "In our tests on over 100 crystals, our DFT code's and VASP's mean charges of an element differed by 0.01 e in the median, and by about 0.3 e at most, in perchlorates, where our DFT code's match a calculation with all the electrons."}, "notes": ["A Bader charge is not an oxidation state: in a salt it's usually smaller, and in an alloy it also counts how the atoms share the space.", "Our own script averages the atoms' charges, and gives any maximum of the density on a bond between two like atoms of a non-metal or metalloid to those atoms.", "Electrons between the atoms, as in an electride, count as an atom's unless the density has a maximum there.", "The values leave out spin–orbit coupling."], "structure": {"cell": {"a": 10.023, "b": 5.793, "c": 14.95, "beta": 103.3}, "sites": [["Y", "8f", 0.0439, 0.0823, 0.8887], ["Hf", "8f", 0.1102, 0.4083, 0.0809], ["Hf", "8f", 0.2268, 0.4197, 0.4192], ["Al", "4e", 0, 0.4285, 0.25], ["Al", "8f", 0.243, 0.1572, 0.2505], ["C", "4c", 0.25, 0.25, 0], ["C", "8f", 0.0867, 0.2602, 0.5001]], "relaxed_in": "r²SCAN", "starting_structure": "a calculated one from the Open Quantum Materials Database"}, "values": {"mean_charges_e": {"Y": 1.69, "Hf": 1.56, "Al": -1.02, "C": -2.19}, "mean_basin_volumes_Å3": {"Y": 15.8, "Hf": 14.4, "Al": 25.5, "C": 15.2}}, "ground_state": {"method": "r²SCAN", "program": "our DFT code", "energy_above_hull_meV_per_atom": 52, "magnetic_order": "none"}, "run_times": {"this_property": ["Our DFT code, r²SCAN single point with Bader charges (24 atoms, 243 k-points): 61 s on 16 vCPUs (Intel Xeon)."]}}